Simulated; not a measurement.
{"formula": "Hf2Zn2Ga", "space_group": "C2/m", "property": "relaxed structure and formation energy", "method": {"name": "r²SCAN", "program": "dft", "known_error": "On alloys and other crystals with few anions or none in our tests, it missed measured formation enthalpies by 0.05 eV per atom and volumes by 1.5% on average. Its competing phases and elements may have used any of our builds. Put on one zero, their energies agreed within 0.13 meV per atom in nine of ten, but about one magnetic run in fifty ended in another state."}, "notes": ["A learned potential took the relaxation's first steps, and DFT finished it. No distortion of lower symmetry was looked for, except any that an order of spins or orbitals brings, so the crystal may be unstable against one.", "The values with spin–orbit coupling rest on a further run, with no atom moved. All the others leave it out.", "The hull is built from a list of measured and predicted phases of these elements, in the same method. Most of those were relaxed by a learned potential and then loosely by DFT, which in a few left the potential's cell as it was.", "In our tests the cohesive energies of 22 transition metals missed by 0.4 eV per atom on average, and a compound carries its elements' errors in proportion.", "The states at the Fermi level are averaged over about 0.1 eV.", "A label such as Hf1 counts that element's sites, in the structure's order.", "The formation energy is relative to hcp Hf, hcp Zn and α-Ga.", "Our list of phases has no other structure of this formula, so none was compared."], "structure": {"cell": {"a": 9.977, "b": 4.075, "c": 9.503, "beta": 116.5}, "sites": [["Hf", "4i", 0.0001, 0, 0.3172], ["Hf", "4i", 0.1807, 0, 0.0918], ["Zn", "4i", 0.3628, 0, 0.439], ["Zn", "4i", 0.4693, 0, 0.1121], ["Ga", "4i", 0.2794, 0, 0.6675]], "relaxed_in": "r²SCAN", "before_relaxation": {"source": "a calculated one from the Alexandria database", "space_group": "C2/m", "cell": {"a": 10.043, "b": 4.122, "c": 9.53, "beta": 116.24}, "sites": [["Hf", "4i", 0.0011, 0, 0.3175], ["Hf", "4i", 0.1796, 0, 0.0908], ["Zn", "4i", 0.3628, 0, 0.4385], ["Zn", "4i", 0.4675, 0, 0.1123], ["Ga", "4i", 0.2792, 0, 0.6689]]}}, "values": {"formation_energy_eV_per_atom": -0.353, "energy_above_hull_meV_per_atom": 62, "cohesive_energy_eV_per_atom": 4.05, "band_gap_eV": 0.0, "states_at_fermi_level_per_eV_per_atom": 0.36, "unenhanced_sommerfeld_coefficient_mJ_per_K2_per_mol_of_atoms": 0.86, "density_g_per_cm3": 10.71, "volume_Å3_per_atom": 17.29, "magnetic_order": "none", "formation_energy_with_spin_orbit_eV_per_atom": -0.352, "band_gap_with_spin_orbit_eV": 0.0, "states_at_fermi_level_with_spin_orbit_per_eV_per_atom": 0.37, "dimensions_of_bonding": 3, "is_polar": false, "nearest_neighbours_Å": {"Zn–Ga": 2.43, "Hf–Zn": 2.74}, "neighbours": {"Hf1": "7 Zn at 2.74 to 3.27 Å, 4 Ga (1 at 2.86, 2 at 2.95 and 1 at 3.25 Å) and 5 Hf at 3.36 to 3.58 Å", "Hf2": "6 Zn at 2.75 to 3.00 Å, 2 Ga at 2.95 Å and 7 Hf at 3.23 to 3.58 Å", "Zn1": "3 Ga (2 at 2.43 and 1 at 2.65 Å), 1 Zn at 2.45 Å and 6 Hf at 2.93 to 3.27 Å", "Zn2": "1 Ga at 2.45 Å, 1 Zn at 2.47 Å and 7 Hf at 2.74 to 3.00 Å", "Ga": "4 Zn (2 at 2.43, 1 at 2.45 and 1 at 2.65 Å) and 6 Hf (1 at 2.86, 4 at 2.95 and 1 at 3.25 Å)"}, "shortest_distances_of_other_pairs_Å": {"Ga–Ga": 3.6}, "lowest_mixture_of_other_formulas": [{"formula": "HfZn2", "space_group": "Fd-3m", "share_of_atoms": 0.6, "formation_energy_eV_per_atom": -0.288, "structure_is_from": "the Materials Project"}, {"formula": "HfGa", "space_group": "I4_1/amd", "share_of_atoms": 0.4, "formation_energy_eV_per_atom": -0.604, "structure_is_by_analogy": true}], "energy_above_that_mixture_meV_per_atom": 62}, "notes_on_the_results": {"notes": ["The HfGa in the mixture lies 29 meV per atom below a measured form, which is in space group Pbcm (COD 1522450).", "No lower state came from starting with parallel or opposed spins."]}, "run_times": {"relaxation_and_ground_state": ["The learned potential PET-MAD, first guess at the structure, which DFT may not use (10 atoms): 9 s on 4 vCPUs (AMD EPYC).", "r²SCAN single point, 3 runs (10 atoms): from 17 s (200 k-points, light settings) to 26 s (240 k-points, light settings) on 4 vCPUs (Intel Xeon), summing to 66 s.", "r²SCAN single point, 9 runs: from 15 s (10 atoms, 200 k-points, spin-polarised, light settings) to 74 s (20 atoms, 120 k-points, spin-polarised, light settings) on 16 vCPUs (Intel Xeon), summing to 5.0 min.", "r²SCAN relaxation (10 atoms, 240 k-points, 6 steps): 23 s on 16 vCPUs (Intel Xeon).", "r²SCAN single point with band energies (10 atoms, 288 k-points, bands at 346 k-points): 30 s on 16 vCPUs (Intel Xeon).", "r²SCAN single point with density of states (10 atoms, 135 k-points, 1,080-point k-mesh for the density of states): 23 s on 16 vCPUs (Intel Xeon).", "r²SCAN+SOC single point with density of states (10 atoms, 135 k-points, 1,080-point k-mesh for the density of states): 1.9 min on 16 vCPUs (Intel Xeon).", "Together these used 2.2 vCPU-hours."]}}